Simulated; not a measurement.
{"formula": "NiPd3Si4", "space_group": "P2_1/m", "property": "barrier to an atom's migration", "of": {"atom": "Si", "mechanism": "interstitial", "path": "the easiest"}, "method": {"name": "a search for hops in the learned potential PET-MAD, which gave no path to be calculated in r²SCAN", "program": "UPET 0.3.1 and ASE 3.30", "known_error": "For self-interstitials in our tests, plain r²SCAN was within 0.06 eV of the measured barrier in four pure metals, and 0.8 eV above it in platinum."}, "notes": ["The search ran in the learned potential PET-MAD, in a supercell of 64 atoms that repeats every 8.8 Å, with the crystal's lattice held. The interstitial and its saddles were then relaxed again in a cell of 256 atoms (16.2 Å), whose energies are given.", "Within one search, any second potential only recalculates the energies, with no atom moved, and its figures aren't given here."], "values": {"barrier_eV": null}, "structure": {"cell": {"a": 5.471, "b": 3.431, "c": 12.009, "beta": 90.19}, "sites": [["Ni", "2e", 0.0029, 0.25, 0.1501], ["Pd", "2e", 0.0065, 0.25, 0.6601], ["Pd", "2e", 0.501, 0.25, 0.0936], ["Pd", "2e", 0.5048, 0.25, 0.5995], ["Si", "2e", 0.1565, 0.25, 0.9619], ["Si", "2e", 0.1767, 0.25, 0.463], ["Si", "2e", 0.6821, 0.25, 0.2787], ["Si", "2e", 0.6971, 0.25, 0.7975]], "relaxed_in": "r²SCAN", "starting_structure": "an ordered model of a disordered alloy, made by putting other elements into a structure from the Materials Project or the Crystallography Open Database and relaxing it with the learned potential PET-OMat"}, "ground_state": {"method": "r²SCAN", "program": "dft", "energy_above_hull_meV_per_atom": 37, "magnetic_order": "none"}, "notes_on_the_results": {"notes": ["No barrier is given, since in the learned potential PET-MAD the extra Si takes a site of Ni and pushes that atom out, which would then move on in its place.", "The interstitial can rest in several forms. The lowest turned up only along one of the paths, and is at (0.01, 0.25, 0.14), with 1 Ni at 2.35 Å and 6 Si at 2.37 to 2.66 Å (1 atom of Ni has moved 2.3 Å). Form A, which is 0.71 eV higher, is at (0.30, 0.25, 0.28), with 4 Si at 2.31 to 2.44 Å, 1 Ni at 2.41 Å and 5 Pd at 2.52 to 2.58 Å. Form B, which is 0.74 eV higher, is at (0.31, 0.25, 0.81), with 4 Si at 2.31 to 2.42 Å, 2 Ni at 2.44 Å and 4 Pd at 2.45 to 2.69 Å. Form C, which is 0.88 eV higher, is at (0.19, 0.75, 0.04), with 4 Si at 2.27 to 2.35 Å, 3 Ni at 2.41 to 2.47 Å and 3 Pd at 2.44 to 2.53 Å. Form D, which is 1.35 eV higher, is a pair of Si atoms 2.38 Å apart that share one Si1 site.", "Energies are counted from the interstitial's lowest form. The interstitial's lowest hops are one from form B to form B, in which 2 atoms move together, by 1.99 and 1.99 Å, with its saddle at 1.23 eV (0.82 in the smaller cell); one from form A to form A, in which 2 atoms move together, by 1.97 and 1.97 Å, at 1.24 eV in the smaller cell; one from form B to form C, in which 2 atoms move together, by 2.06 and 1.88 Å, at 1.33 eV in the smaller cell; one from form C to form D, of 1.07 Å, at 1.35 eV in the smaller cell; one from form B to form D, in which 2 atoms move together, by 1.63 and 1.08 Å, at 1.47 eV (1.22 in the smaller cell). A saddle that is given only for the smaller cell couldn't be followed into the larger. Of 40 candidate hops, 28 were followed to a saddle, and 15 of those proved to be several hops in a row.", "As the potential relaxes them, without DFT, the hops that it followed to a saddle cross the crystal along b at 1.23 eV, which fails a check and may be far off. That figure doesn't count as a value. Every barrier, place, length and energy here, but the perfect crystal's, comes from structures that the learned potential relaxed and DFT didn't.", "In hindsight, the atoms don't move in step in the hops whose moves are 1.99 and 1.99 Å; and 1.97 and 1.97 Å, though they're said to move together. At the top of each path, at least one of them has under a third of the fastest one's pace, for the length of its move."]}, "run_times": {"this_property": ["The learned potential PET-MAD, relaxations and nudged elastic bands for an interstitial's hops (65 atoms, at least 28 paths, minima and saddles relaxed again with 257 atoms): 74 min on 16 vCPUs (Intel Xeon)."]}}